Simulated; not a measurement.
{"formula": "BaSiN2", "space_group": "Cmce", "property": "point defect", "of": {"defect": "P on Si's site"}, "method": {"name": "DD-RSH-CAM supercell at one k-point, with the atoms held where r²SCAN left them after a search in PBEsol, and corrected for its size", "program": "VASP 6.6.1, with our DFT code for the band gap and the permittivities, and pydefect 0.10.1 for the correction", "known_error": "Seventeen donors' levels were 0.19 eV from measured ones on average, but the six deeper than 0.1 eV were 0.4 off and the worst 1.7."}, "notes": ["Charges from +1 to −1 were calculated, in a supercell of 64 atoms whose images lie 9.9 Å apart. There, at one mean-value k-point, away from Γ, VASP relaxed eleven defect structures with PBEsol, and then, with r²SCAN, the best at each charge that the defect held. A relaxation stops, often at its first step in the second functional, once it is predicted to gain under 4 meV more in the first or 8 meV in the second, and that gain is counted. One that runs out of steps may have up to 50 meV left. The size correction (after Kumagai and Oba) uses a static permittivity of 14.2 to 15.8 by axis.", "VASP then ran DD-RSH-CAM on four of the defect's structures and on the perfect cell, with the atoms held. Those are the states that were stable in r²SCAN or might become so, and the hybrid hasn't tested any other charge. The valence-band top is the perfect cell's highest level, moved by r²SCAN's step from its k-point to the true top, and the gap of 4.8 eV is DD-RSH-CAM's by our DFT code. DD-RSH-CAM's share of exact exchange falls from 100% at short range to 20% at long range, which is the inverse of the crystal's electronic permittivity, and is half way between at 0.3 Å.", "Only the nearest neighbours are listed, so longer bonds may be left out.", "The remaining notes are on the crystal's structure and ground state.", "The gap in r²SCAN is typically 20 to 30% too narrow, by our tests."], "caution": "Some of these results are doubtful; see the notes after them.", "structure": {"cell": {"a": 5.612, "b": 11.447, "c": 7.594}, "sites": [["Ba", "8f", 0, 0.1639, 0.0639], ["Si", "8f", 0, 0.0487, 0.6402], ["N", "8e", 0.25, 0.4045, 0.25], ["N", "8f", 0, 0.1012, 0.4201]], "relaxed_in": "r²SCAN", "starting_structure": "a measured one from the Crystallography Open Database"}, "values": {"host_band_gap_eV": 4.79, "stable_charges": [1, -1], "transition_levels": [{"charges": "+1/-1", "above_valence_band_eV": 3.83, "below_conduction_band_eV": 0.97}]}, "ground_state": {"method": "r²SCAN", "program": "our DFT code", "energy_above_hull_meV_per_atom": 0, "magnetic_order": "none"}, "notes_on_the_results": {"notes": ["As the Fermi level rises through the gap, the defect's charge goes from +1 to −1. (+1/−1) lies 3.83 eV above the valence-band top and 0.97 eV below the conduction-band bottom. It takes more than one electron at once (negative U), and there the charge 0 lies 0.58 eV higher.", "Counting from the valence-band top, the study from r²SCAN's energies, in HSE06's gap of 4.1 eV, has (+1/−1) at 3.29 eV. That puts (+1/−1) 0.83 eV below HSE06's conduction-band bottom.", "At a charge of +1, it has 4 N at 1.64 to 1.69 Å, where Si had 4 N at 1.72 to 1.78 Å. At a charge of −1, it has 3 N at 1.71 Å, where Si had 4 N at 1.72 to 1.78 Å (of which 1 N is now 3.04 Å away), and lies 0.8 Å off the site.", "At a charge of +1 at least one starting structure didn't settle, or rearranged the whole cell, and is left out."]}, "run_times": {"this_property": ["Our DFT code, r²SCAN DFPT permittivity and Born charges with their ground state (16 atoms, 45 k-points, further k-points of its own for the field's response): 13 s on 16 vCPUs (AMD EPYC).", "Our DFT code, RPA@r²SCAN dielectric matrix at one q-point with its ground state (16 atoms, 3 k-points, 1,017 empty bands, 150 eV screening cutoff): 18 s on 16 vCPUs (AMD EPYC).", "Our DFT code, DD-RSH-CAM single point (16 atoms, 32 k-points): 37 s on 16 vCPUs (AMD EPYC).", "Our DFT code, DD-RSH-CAM's screened stand-in single point with band energies (16 atoms, 32 k-points, bands at 4 k-points): 79 s on 16 vCPUs (AMD EPYC).", "Our DFT code, r²SCAN single point (16 atoms, 45 k-points): 7 s on 4 vCPUs (AMD EPYC).", "Our DFT code, HSE06 single point with band energies (16 atoms, 32 k-points, bands at 4 k-points): 44 s on 16 vCPUs (AMD EPYC).", "Our DFT code, r²SCAN single point with band energies (16 atoms, 90 k-points, bands at 4 k-points): 12 s on 4 vCPUs (AMD EPYC).", "Our DFT code, r²SCAN DFPT Γ-point phonons, permittivity and Born charges with their ground state (16 atoms, 45 k-points, further k-points of its own for the field's response): 33 s on 16 vCPUs (AMD EPYC).", "pydefect, finite-size charge corrections, 19 runs: 2 to 5 s each on 4 vCPUs (AMD EPYC), summing to 56 s.", "Its runs, timed or not, include those on the perfect crystal, and the semilocal search for the defect's structures."]}}